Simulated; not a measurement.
{"formula": "MgCrSiO5", "space_group": "C2/c", "property": "magnetic ordering temperature, exchange couplings and magnons", "method": {"name": "r²SCAN+U (U = 1 eV on Cr) fit to collinear orders' energies, with a classical Monte Carlo", "program": "The DFT code and UppASD 6.0.2", "known_error": "On oxides and fluorides with a U it was mostly too low, and came within a quarter of the measured ordering temperature for 7 of 9 in our first test but only 1 of 11 in a second, where it gave 0.1 to 2 times the measured one, and it was far too high for a ferromagnetic iodide."}, "notes": ["These values belong to the calculated collinear order, which may well not be the real one, and another order would have others.", "The couplings are from the energies of collinear orders, with the relaxed crystal held. 16 runs were made, in cells of up to 32 atoms. The k-meshes have 60 to 120 points.", "The magnons are from linear spin-wave theory without anisotropy.", "The Curie–Weiss temperature is much rougher than an ordering temperature, and can have the wrong sign where couplings compete.", "A coupling's neighbours are the number of such pairs that an atom of its first site has, on average.", "With the same couplings, quantum spins S would have mean-field and Curie–Weiss temperatures (S + 1)/S times as large as these classical ones.", "With a U the couplings and magnons may still be too strong. Classical spins order too low, which can hide that in the temperature.", "The remaining notes are on the crystal's structure and ground state.", "r²SCAN+U can choose the wrong magnetic order, or give one to a crystal that really has none."], "caution": "Some of these results are doubtful; see the notes after them.", "values": {"neel_temperature_K": null, "mean_field_temperature_K": 170, "curie_weiss_temperature_K": 167, "model_keeps_the_order": true, "magnon_bandwidth_meV": 87, "fastest_magnon_speed_km_per_s": 2.4, "slowest_magnon_speed_km_per_s": 0.2, "mean_spins_with_what_they_induce_μB": {"Cr": 2.0}, "chief_couplings": [{"pair": "Cr–Cr", "distance_Å": 3.41, "neighbours": 2, "spins": "parallel", "J_meV": 21.8}, {"pair": "Cr–Cr", "distance_Å": 5.21, "neighbours": 2, "spins": "opposed", "J_meV": -0.22}]}, "structure": {"cell": {"a": 6.296, "b": 8.314, "c": 6.816, "beta": 114.25}, "sites": [["Mg", "4e", 0, 0.3288, 0.25], ["Cr", "4a", 0, 0, 0], ["Si", "4e", 0, 0.6787, 0.25], ["O", "4e", 0, 0.0837, 0.25], ["O", "8f", 0.1219, 0.2124, 0.6275], ["O", "8f", 0.181, 0.4484, 0.9172]], "relaxed_in": "r²SCAN+U (U = 1 eV on Cr)", "starting_structure": "a calculated one from the Alexandria database"}, "ground_state": {"method": "r²SCAN+U", "program": "dft", "energy_above_hull_meV_per_atom": 97, "magnetic_order": "antiferromagnetic", "kind_of_order_is_decided_in_this_method": false}, "notes_on_the_results": {"notes": ["They are fitted to E = −Σ J e·e over pairs of unit vectors, so a positive J favours parallel spins. There are 7 couplings, out to 6.8 Å, which take in those of longer bonds. Of the couplings, 5 are too small to tell from none, and taken as none. The fit misses the energies by 0.21 meV per spin, where those energies span 44 meV per spin.", "All of one atom's couplings add up to: Cr +44.0 meV. In such a sum each counts as positive where it favours this order. In the model, parallel spins lie 0.45 meV per spin above this order, with the structure held.", "In the model this order is stable against every small turn, so no spiral, canting or other order lies lower.", "In a classical Monte Carlo (UppASD) it orders at 24 K, against 170 K in mean field. Its couplings of over a twentieth of the strongest join the spins only into chains. The Monte Carlo's figure then rests on what little holds the order together, and on the shape of the sample that was simulated, so it isn't given as a value. Whether and where the real crystal orders would also depend on quantum fluctuations and on the anisotropy, which is left out.", "The remaining notes are on the crystal's structure and ground state.", "The magnetic order is undecided, since the lowest states are too close to rank with confidence.", "The gap depends on the order: in r²SCAN+U and on the same k-points, another state, with a net moment of 2.0 μB per formula unit, has a gap that is 0.13 eV narrower.", "In our tests on oxides of tetravalent or pentavalent Cr, so narrow a gap in r²SCAN with a U was typically a quarter of HSE06's. So it may be several times too narrow, though the only one that we could set against measurement was too wide."]}, "run_times": {"this_property": ["r²SCAN+U single point, 16 runs (spin-polarised): from 12 s (16 atoms, 120 k-points) to 35 s (32 atoms, 72 k-points) on 16 vCPUs (AMD EPYC), summing to 5.6 min.", "UppASD, classical Heisenberg Monte Carlo temperature scan with the model's ground state and spin waves (4 spins and 8 couplings per cell, supercells of some thousands of spins): 21 s on 16 vCPUs (AMD EPYC).", "Together these used 95 vCPU-minutes."]}}